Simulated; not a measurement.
{"material": "monolayer MoSi₂N₄ on Ca₂N", "family": "contacts to monolayer semiconductors", "design": {"channel": "MoSi2N4", "contact": "Ca2N", "face": null}, "system": "monolayer MoSi₂N₄ on Ca₂N", "channel": "MoSi₂N₄", "contact": "Ca₂N", "contact_structure": "rhombohedral", "contact_face": "(0001)", "method": "One unstrained sheet on a slab of the contact, relaxed in r²SCAN+rVV10 by our DFT code, with 0.1 eV of Gaussian smearing, from a structure that the learned potential PET-MAD had chosen and relaxed. The free sheet's HSE06 band edges, with spin–orbit shifts from r²SCAN in VASP, are placed by the electrostatic potential at the sheet's innermost atoms. The values are the cells' weighted mean.", "check_against_measurements": {"summary": "Against published spectra of 18 monolayers on clean conductors (such as those of Bruix et al.), hole barriers were 0.20 eV off (root mean square, and 0.64 at worst), and the change from one channel to another 0.13 eV off, while three monolayer transistors' electron barriers (Xing et al. and Liu et al.) were 0.16 to 0.63 eV under the calculated ones. The change from one contact to another is much less sure: in those spectra it was 0.23 eV off, no better than predicting no change (0.20), and in devices, mostly of thicker flakes that were calculated as one sheet, it was 0.34 eV off against 0.42, a gain that rests on one laboratory's series, with only 5 of 14 large calculated changes measured at half their size or more. One more measured contact gave no result, as its relaxation didn't settle. A later comparison, with one spectrum each of MoSSe, WSSe, PtTe₂, phosphorene, arsenene and PbI₂ (such as that of Sakano et al.), was worse: their hole barriers were 0.38 eV off (0.73 for phosphorene), and a change of channel 0.41 eV, against 0.73 for predicting none. Beyond those, only the dichalcogenides of Mo and W, PtSe₂, InSe and GaSe were compared. The other properties, the metallic compounds and most of the other contacts weren't.", "properties": {"electron barrier": {"bar": "missed, with an error of 0.23 eV in a change of contact in spectra, against 0.20 for predicting no change, though it met the bar in devices and, over all the spectra, for a change of channel", "least_change_taken_as_resolved": "0.45 eV"}, "hole barrier": {"bar": "missed, with an error of 0.23 eV in a change of contact in spectra, against 0.20 for predicting no change, though it met the bar in devices and, over all the spectra, for a change of channel", "least_change_taken_as_resolved": "0.45 eV"}}, "failed": {"a barrier's change between two contacts, against spectra": "an error in a change of 0.23 eV, against a bar of 0.40 and 0.20 for predicting no change, though it beat that against devices"}}, "limits": "This is an ideal, clean and static contact to an undoped sheet, unlike a metal that is evaporated straight onto one. The free sheet's edges are moved rigidly, which leaves out the contact's screening of the gap and the mixing of their states. Barriers read from transistors can be far lower. Only pure Fe, Co and Ni have spin, and no charge density wave is looked for, though a contact's free top layer can relax into one. The sheet can shift one thin slab's work function by up to about 0.3 eV.", "caution": "Some of these results are doubtful; see the notes after them.", "definitions": "The electron barrier is the sheet's conduction edge less the Fermi level, and the hole barrier the Fermi level less its valence edge. The spacing is between the two facing planes of atoms. The work of separation parts the two without letting either relax.", "free_sheet": {"structure": "MoSi₂N₄ type (α₁)", "lattice_A": [2.889, 2.889], "ionisation_energy_eV": 5.873, "electron_affinity_eV": 3.496}, "values": {"electron_barrier_eV": -0.185, "hole_barrier_eV": 2.562, "work_function_of_slab_underside_eV": 3.656, "vacuum_level_change_on_adding_sheet_eV": -0.422, "rigid_work_of_separation_J_per_m2": 0.842, "spacing_between_outer_planes_A": 2.525}, "cells": [{"contact_thickness": "2 layers", "contact_strains": [-0.0301, -0.0301], "area_A2": 93.98, "weight": 1, "values": {"electron_barrier_eV": -0.185, "hole_barrier_eV": 2.562, "work_function_of_slab_underside_eV": 3.656, "vacuum_level_change_on_adding_sheet_eV": -0.422, "rigid_work_of_separation_J_per_m2": 0.842, "spacing_between_outer_planes_A": 2.525}, "largest_force_eV_per_A": 0.026, "structure_from_learned_potential": {"cell_A": [[-2.889, 10.009, 0.0], [-7.223, -7.507, 0.0], [0.0, 0.0, 32.384]], "symbols": ["Mo", "N", "Si", "N", "N", "Si", "N", "Mo", "N", "Si", "N", "N", "Si", "N", "Mo", "N", "Si", "N", "N", "Si", "N", "Mo", "N", "Si", "N", "N", "Si", "N", "Mo", "N", "Si", "N", "N", "Si", "N", "Mo", "N", "Si", "N", "N", "Si", "N", "Mo", "N", "Si", "N", "N", "Si", "N", "Mo", "N", "Si", "N", "N", "Si", "N", "Mo", "N", "Si", "N", "N", "Si", "N", "Mo", "N", "Si", "N", "N", "Si", "N", "Mo", "N", "Si", "N", "N", "Si", "N", "Mo", "N", "Si", "N", "N", "Si", "N", "Mo", "N", "Si", "N", "N", "Si", "N", "Ca", "Ca", "Ca", "Ca", "Ca", "Ca", "Ca", "Ca", "Ca", "N", "N", "N", "N", "N", "N", "N", "N", "N", "Ca", "Ca", "Ca", "Ca", "Ca", "Ca", "Ca", "Ca", "Ca", "Ca", "Ca", "Ca", "Ca", "Ca", "Ca", "Ca", "Ca", "Ca", "N", "N", "N", "N", "N", "N", "N", "N", "N", "Ca", "Ca", "Ca", "Ca", "Ca", "Ca", "Ca", "Ca", "Ca"], "positions_A": [[-14.731, -3.698, 21.884], [-14.734, -2.029, 23.144], [-14.736, -2.03, 24.882], [-13.291, -2.864, 25.38], [-14.731, -2.024, 20.611], [-14.726, -2.017, 18.944], [-13.29, -2.852, 18.293], [-16.179, -1.196, 21.892], [-16.182, 0.474, 23.145], [-16.181, 0.473, 24.883], [-14.736, -0.361, 25.384], [-16.185, 0.474, 20.614], [-16.187, 0.469, 18.947], [-14.739, -0.352, 18.314], [-17.627, 1.305, 21.888], [-17.626, 2.976, 23.14], [-17.626, 2.975, 24.878], [-16.18, 2.142, 25.382], [-17.627, 2.973, 20.602], [-17.631, 2.964, 18.931], [-16.187, 2.131, 18.3], [-13.289, -1.193, 21.887], [-13.292, 0.476, 23.142], [-13.292, 0.473, 24.88], [-11.847, -0.362, 25.38], [-13.295, 0.481, 20.608], [-13.296, 0.486, 18.938], [-11.852, -0.35, 18.316], [-14.738, 1.31, 21.886], [-14.737, 2.978, 23.138], [-14.737, 2.975, 24.877], [-13.292, 2.142, 25.38], [-14.74, 2.98, 20.591], [-14.743, 2.974, 18.917], [-13.288, 2.148, 18.302], [-16.18, 3.81, 21.879], [-16.178, 5.477, 23.136], [-16.181, 5.477, 24.876], [-14.736, 4.644, 25.379], [-16.176, 5.481, 20.587], [-16.174, 5.482, 18.912], [-14.733, 4.642, 18.272], [-11.846, 1.308, 21.885], [-11.848, 2.976, 23.14], [-11.848, 2.975, 24.878], [-10.402, 2.141, 25.38], [-11.845, 2.978, 20.601], [-11.834, 2.976, 18.928], [-10.389, 2.144, 18.322], [-13.292, 3.809, 21.878], [-13.293, 5.476, 23.136], [-13.292, 5.476, 24.876], [-11.848, 4.643, 25.381], [-13.291, 5.474, 20.586], [-13.282, 5.47, 18.91], [-11.829, 4.642, 18.296], [-14.734, 6.31, 21.877], [-14.736, 7.978, 23.139], [-14.736, 7.978, 24.877], [-13.292, 7.145, 25.38], [-14.736, 7.981, 20.598], [-14.735, 7.99, 18.925], [-13.293, 7.144, 18.293], [-8.956, 1.306, 21.885], [-8.955, 2.975, 23.141], [-8.958, 2.975, 24.879], [-7.512, 2.141, 25.38], [-8.95, 2.977, 20.606], [-8.941, 2.975, 18.934], [-7.506, 2.134, 18.303], [-10.399, 3.807, 21.887], [-10.403, 5.476, 23.144], [-10.403, 5.476, 24.882], [-8.958, 4.643, 25.383], [-10.398, 5.474, 20.612], [-10.386, 5.469, 18.944], [-8.94, 4.646, 18.315], [-11.848, 6.307, 21.884], [-11.849, 7.977, 23.141], [-11.848, 7.978, 24.88], [-10.403, 7.146, 25.384], [-11.849, 7.973, 20.605], [-11.847, 7.966, 18.934], [-10.4, 7.134, 18.312], [-13.292, 8.812, 21.884], [-13.292, 10.482, 23.14], [-13.292, 10.481, 24.878], [-11.847, 9.648, 25.38], [-13.292, 10.483, 20.604], [-13.29, 10.483, 18.929], [-11.85, 9.637, 18.318], [-1.882, 6.526, 15.815], [-4.306, 4.037, 15.886], [-0.91, 3.218, 15.86], [-6.684, 1.503, 15.862], [-3.306, 0.712, 15.863], [0.053, -0.139, 15.8], [-5.721, -1.812, 15.85], [-5.26, 7.376, 15.819], [-7.666, 4.864, 15.862], [-2.841, 2.664, 14.669], [-5.227, 0.132, 14.648], [-1.875, -0.686, 14.619], [-7.649, -2.357, 14.61], [-4.292, -3.207, 14.614], [-3.821, 5.978, 14.634], [-6.699, -5.692, 14.622], [-6.225, 3.46, 14.671], [-8.613, 0.96, 14.622], [-2.367, 4.589, 13.324], [-4.763, 2.092, 13.349], [-1.404, 1.275, 13.317], [-7.156, -0.416, 13.309], [-3.804, -1.247, 13.311], [-3.325, 7.922, 13.297], [-6.212, -3.751, 13.306], [-5.74, 5.407, 13.325], [-8.129, 2.922, 13.32], [-8.668, 1.112, 9.558], [-3.852, 6.116, 9.558], [-7.705, -2.224, 9.558], [-6.26, 3.614, 9.558], [-2.889, 2.78, 9.558], [-6.742, -5.56, 9.558], [-5.297, 0.278, 9.558], [-1.926, -0.556, 9.558], [-4.334, -3.058, 9.558], [-2.408, 4.726, 8.243], [-4.816, 2.224, 8.243], [-1.445, 1.39, 8.243], [-7.223, -0.278, 8.243], [-3.852, -1.112, 8.243], [-3.371, 8.063, 8.243], [-6.26, -3.614, 8.243], [-5.779, 5.56, 8.243], [-8.186, 3.058, 8.243], [-1.926, 6.672, 7.0], [-4.334, 4.17, 7.0], [-0.963, 3.336, 7.0], [-6.742, 1.668, 7.0], [-3.371, 0.834, 7.0], [0.0, 0.0, 7.0], [-5.779, -1.668, 7.0], [-5.297, 7.507, 7.0], [-7.705, 5.004, 7.0]]}, "structure_after_dft": {"cell_A": [[-2.889, 10.009, 0.0], [-7.223, -7.507, 0.0], [0.0, 0.0, 32.384]], "symbols": ["Mo", "N", "Si", "N", "N", "Si", "N", "Mo", "N", "Si", "N", "N", "Si", "N", "Mo", "N", "Si", "N", "N", "Si", "N", "Mo", "N", "Si", "N", "N", "Si", "N", "Mo", "N", "Si", "N", "N", "Si", "N", "Mo", "N", "Si", "N", "N", "Si", "N", "Mo", "N", "Si", "N", "N", "Si", "N", "Mo", "N", "Si", "N", "N", "Si", "N", "Mo", "N", "Si", "N", "N", "Si", "N", "Mo", "N", "Si", "N", "N", "Si", "N", "Mo", "N", "Si", "N", "N", "Si", "N", "Mo", "N", "Si", "N", "N", "Si", "N", "Mo", "N", "Si", "N", "N", "Si", "N", "Ca", "Ca", "Ca", "Ca", "Ca", "Ca", "Ca", "Ca", "Ca", "N", "N", "N", "N", "N", "N", "N", "N", "N", "Ca", "Ca", "Ca", "Ca", "Ca", "Ca", "Ca", "Ca", "Ca", "Ca", "Ca", "Ca", "Ca", "Ca", "Ca", "Ca", "Ca", "Ca", "N", "N", "N", "N", "N", "N", "N", "N", "N", "Ca", "Ca", "Ca", "Ca", "Ca", "Ca", "Ca", "Ca", "Ca"], "positions_A": [[-14.745, -3.712, 21.902], [-14.745, -2.045, 23.142], [-14.748, -2.045, 24.877], [-13.303, -2.879, 25.368], [-14.746, -2.039, 20.662], [-14.744, -2.031, 18.967], [-13.307, -2.867, 18.345], [-16.192, -1.21, 21.912], [-16.195, 0.46, 23.143], [-16.194, 0.458, 24.878], [-14.748, -0.376, 25.372], [-16.197, 0.457, 20.665], [-16.203, 0.452, 18.972], [-14.758, -0.366, 18.365], [-17.641, 1.292, 21.906], [-17.638, 2.962, 23.136], [-17.638, 2.96, 24.872], [-16.193, 2.127, 25.369], [-17.639, 2.957, 20.65], [-17.645, 2.949, 18.949], [-16.203, 2.113, 18.352], [-13.302, -1.207, 21.904], [-13.303, 0.461, 23.139], [-13.304, 0.458, 24.874], [-11.859, -0.377, 25.367], [-13.308, 0.464, 20.656], [-13.315, 0.471, 18.958], [-11.871, -0.364, 18.367], [-14.75, 1.295, 21.905], [-14.75, 2.964, 23.135], [-14.749, 2.961, 24.871], [-13.305, 2.127, 25.368], [-14.752, 2.961, 20.644], [-14.759, 2.958, 18.942], [-13.306, 2.135, 18.354], [-16.194, 3.796, 21.896], [-16.19, 5.462, 23.134], [-16.193, 5.462, 24.87], [-14.749, 4.628, 25.367], [-16.191, 5.465, 20.64], [-16.191, 5.468, 18.937], [-14.749, 4.627, 18.328], [-11.859, 1.294, 21.9], [-11.861, 2.96, 23.135], [-11.86, 2.96, 24.871], [-10.415, 2.126, 25.366], [-11.858, 2.962, 20.648], [-11.852, 2.962, 18.946], [-10.403, 2.129, 18.37], [-13.305, 3.794, 21.895], [-13.306, 5.46, 23.133], [-13.305, 5.462, 24.87], [-11.861, 4.627, 25.368], [-13.302, 5.461, 20.64], [-13.298, 5.458, 18.936], [-11.844, 4.629, 18.348], [-14.747, 6.296, 21.894], [-14.747, 7.963, 23.135], [-14.748, 7.964, 24.871], [-13.304, 7.129, 25.367], [-14.75, 7.967, 20.647], [-14.752, 7.974, 18.945], [-13.31, 7.129, 18.346], [-8.97, 1.292, 21.899], [-8.968, 2.958, 23.137], [-8.97, 2.96, 24.873], [-7.525, 2.126, 25.367], [-8.964, 2.962, 20.653], [-8.956, 2.963, 18.953], [-7.52, 2.118, 18.354], [-10.413, 3.792, 21.903], [-10.416, 5.459, 23.141], [-10.415, 5.462, 24.876], [-8.97, 4.627, 25.371], [-10.41, 5.46, 20.661], [-10.401, 5.455, 18.966], [-8.954, 4.633, 18.363], [-11.86, 6.293, 21.902], [-11.863, 7.962, 23.138], [-11.86, 7.964, 24.873], [-10.416, 7.13, 25.371], [-11.86, 7.959, 20.654], [-11.862, 7.95, 18.954], [-10.414, 7.118, 18.362], [-13.305, 8.798, 21.899], [-13.304, 10.466, 23.135], [-13.304, 10.466, 24.871], [-11.859, 9.633, 25.367], [-13.305, 10.467, 20.65], [-13.306, 10.468, 18.947], [-11.866, 9.619, 18.369], [-1.891, 6.554, 15.804], [-4.309, 4.053, 15.858], [-0.925, 3.233, 15.841], [-6.691, 1.532, 15.841], [-3.315, 0.728, 15.847], [0.047, -0.117, 15.797], [-5.727, -1.789, 15.838], [-5.261, 7.39, 15.809], [-7.671, 4.876, 15.837], [-2.851, 2.683, 14.684], [-5.231, 0.151, 14.675], [-1.88, -0.666, 14.661], [-7.656, -2.334, 14.656], [-4.298, -3.188, 14.654], [-3.828, 5.996, 14.666], [-6.707, -5.667, 14.657], [-6.231, 3.479, 14.68], [-8.618, 0.986, 14.658], [-2.371, 4.61, 13.301], [-4.77, 2.108, 13.313], [-1.408, 1.288, 13.297], [-7.167, -0.396, 13.295], [-3.809, -1.228, 13.297], [-3.331, 7.945, 13.282], [-6.22, -3.728, 13.296], [-5.745, 5.432, 13.3], [-8.141, 2.942, 13.295], [-8.668, 1.112, 9.614], [-3.852, 6.116, 9.614], [-7.705, -2.224, 9.614], [-6.26, 3.614, 9.614], [-2.889, 2.78, 9.614], [-6.742, -5.56, 9.614], [-5.297, 0.278, 9.614], [-1.926, -0.556, 9.614], [-4.334, -3.058, 9.614], [-2.408, 4.726, 8.272], [-4.816, 2.224, 8.272], [-1.445, 1.39, 8.272], [-7.223, -0.278, 8.272], [-3.852, -1.112, 8.272], [-3.371, 8.063, 8.272], [-6.26, -3.614, 8.272], [-5.779, 5.56, 8.272], [-8.186, 3.058, 8.272], [-1.926, 6.672, 7.071], [-4.334, 4.17, 7.071], [-0.963, 3.336, 7.071], [-6.742, 1.668, 7.071], [-3.371, 0.834, 7.071], [0.0, 0.0, 7.071], [-5.779, -1.668, 7.071], [-5.297, 7.507, 7.071], [-7.705, 5.004, 7.071]]}}], "notes_on_the_results": {"notes": ["in the slab's own method the sheet's conduction edge lies at −0.26 eV from the Fermi level, so with 0.1 eV of smearing electrons enter that band and hold the Fermi level there; the electron barrier uses HSE06's edge with its spin–orbit shift, which lies at +0.07 eV from that one", "some of the sheet's atoms lie about a bond's length from the contact's, so mixed states may lie in its gap"]}, "run_times": ["starting structure from the learned potential PET-MAD (145 atoms): 122 s on 16 vCPUs (AMD EPYC).", "r²SCAN+rVV10 relaxation in our DFT code (145 atoms): 455 s on 60 vCPUs (Intel Xeon).", "r²SCAN+rVV10 single point in our DFT code (145 atoms): 816 s on 60 vCPUs (AMD EPYC).", "r²SCAN+rVV10 single points on the whole and its two parts in our DFT code (145 atoms): 365 s on 60 vCPUs (Intel Xeon)."]}